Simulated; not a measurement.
{"step": "Ir(CH2CHCHCH2)(Cp)* → Ir(cyclo[CCHCHCHCH])(CH2CHCHCH2)* + H*", "covered_by": "O*, 14 in the cell, or 7.7 a nm²", "abbreviations": {"Cp": "cyclopentadienyl, C5H5"}, "face": "Ir(211)", "about": "Part of a network of reactions for the thermal atomic layer deposition of Ir on itself. The slab was cut from the crystal at rev-vdW-DF2's lattice (a = 3.859 Å), and is 8.5 Å thick, with its lowest 50% of atoms held. It has (111) terraces three atoms wide, between (100) steps. In rev-vdW-DF2's tests of this slab with Cl, CO and an adatom, a finer k-mesh than the energies' moved an energy of adsorption by up to 0.008 eV (0.4%), a wider cell (where the site was the same) by 0.009 eV (0.5%), and more held layers by 0.02 eV (1.2%), where the percentages are of those energies' mean size.", "method": "Plane-wave PAW DFT in our DFT code. rev-vdW-DF2 made the structures and vibrations, from starts that learned potentials proposed, and r²SCAN+rVV10, optB88-vdW and RPBE are single points on those structures. optB88-vdW is close kin to rev-vdW-DF2, so their agreement shows little. RPBE has no dispersion, so it binds large fragments too weakly, to the slab and to each other. A star marks what is adsorbed. Energies are electronic, with no zero-point energy unless they say so. PET-MAD ran with D3 dispersion. The slab is Ir120, with its lowest 60 atoms held, in a cell of 1.82 nm² by 27.5 Å, with a dipole correction. Its k-mesh is 2×2 shifted for structures and 2×2 shifted for energies, which are extrapolated from a Gaussian smearing of 0.2 eV. Each energy had a search for lower electronic states. rev-vdW-DF2's also tested for a magnet, and the other methods have spin only where it found one. In a bond or a structure the slab's atoms are marked (s) and the layer's (l), and z is from the slab's highest atom under the layer alone. Atoms count as bonded within 1.22 times the sum of their covalent radii plus 0.1 Å, and hollows of different stacking aren't told apart. Wavenumbers are with the slab held still, so by the reduced mass the stretch of a bond to one of its atoms is too low, by up to about half where that atom is much the lighter. The layer is held still too, so the stretch of a heavy atom's bond to one of its light atoms can be several times too low. The layer's copies are spectators, and whatever the equation names is added to them. Every structure has that same count, which stay whole on the slab but are arranged anew, and its energy is taken against the layer alone, as its own search arranged it, which needn't be the lowest way. What is added can squeeze the spectators into the rest of a small cell, which can cost more than on a wide face at this coverage. Only a metal atom that is added, bare or in a complex, may bond to spectators, and not if one of its ligands is their like. Any other bond to one counts as another species, and so as another step. Whether such a layer would form, or last at a process's temperature, isn't tested here. Each reactant and product is at its lowest found, in a cell of its own with the whole layer. But Ir(CH2CHCHCH2)(Cp)* was sought by landing the free molecule, so a lower form may lie behind a barrier. A path may pass through such a form, and the values still count from the given one.", "the_layer_alone_in_rev-vdW-DF2": {"copies_by_their_bonds": {"O to 2 Ir": 10, "O to 3 Ir": 4}}, "search": "The learned potential PET-MAD began 18 scans and 40 guesses with the bonds half made, tried tops in 112 further arrangements of the spectators, and refined the lowest. A further search put DFT's top on the clean face among the spectators. DFT tried only the lowest few paths, and a lower one may exist. Moves between sites, of the spectators too, are taken to be faster than the step.", "known_errors": ["Against 15 barriers of small molecules on Ru, Rh, Ir and NiAl, derived from measurements (three are those of functionals that match molecular beams, one of them RPBE), the mean absolute error was 0.41 eV (46% of the mean size) in rev-vdW-DF2, 0.50 (55%) in r²SCAN+rVV10, 0.35 (39%) in optB88-vdW and 0.16 (18%) in RPBE. On average rev-vdW-DF2 put the 7 from the gas 0.56 eV (77%) too low, the 5 splittings on the surface 0.29 eV (31%) too low and the 3 recombinations 0.28 eV (22%) too high. In rev-vdW-DF2, 29 differences between them of over 0.2 eV (0.87 on average) were 58% off, and 86% had the right sign. So rev-vdW-DF2 missed our pass mark (0.2 eV and 25%, with differences under 50% off and 85% right in sign). RPBE met it. Trends between faces are barely tested. No measured case had a halogen, a precursor or a large ligand, or was on Mo or a silicide.", "In all 26 whole reactions that were checked against tabulated enthalpies (of metal halides, carbonyls and RuO₄), all four methods put the way from the gaseous precursor to the film too far uphill, by a mean 1.6 to 1.9 eV a molecule (47% to 57% of the mean size). Their spread doesn't show this error, and how it's shared among the steps is unknown.", "That check is of clean faces. Among spectators only two values were checked, water's binding among O on Ru and CO's barrier to burning among O on Rh (with 0.44 of a layer, against the measured 0.5), and the mean absolute error was 0.18 eV (20% of the mean size) in rev-vdW-DF2, 0.33 (37%) in r²SCAN+rVV10, 0.18 (21%) in optB88-vdW and 0.27 (30%) in RPBE. These are too few for a pass.", "A lower arrangement may exist. A fragment that is no step's reactant has seldom had such a start.", "Of 161 random states and tops on covered faces, a search twice as long from another seed found one lower by over 0.1 eV for 29 (18%), by 1.12 eV at most, and only a higher one for 25. It found one for 1 of the 2 that had none.", "In 14 random cases with no spin in the narrower cells, VASP's r²SCAN+rVV10 gave the saddles' heights over their two ends within 0.008 eV of this program's on average (1.0% of their mean size), and 0.04 eV at worst."], "outcome": "The top is a saddle that was converged on DFT's forces, with a negative curvature along its mode. DFT relaxations from its two sides gave the structures before and after it. Those could stop at 0.05 eV/Å, so either may be a shelf and no true minimum.", "top_above_the_reactants_eV": {"covered": {"rev-vdW-DF2": 1.2, "r²SCAN+rVV10": 1.2, "optB88-vdW": 1.34, "RPBE": 1.46, "range": "0.26 eV, 20% of their mean size (0.14 eV without RPBE)"}, "clean": {"r²SCAN+rVV10": 0.3, "optB88-vdW": 0.35, "RPBE": 0.35}}, "top_above_the_free_molecule_eV": {"covered": {"rev-vdW-DF2": -1.14, "r²SCAN+rVV10": -1.84, "optB88-vdW": -1.03, "RPBE": 2.03, "range": "3.87 eV, 256% of their mean size (0.81 eV without RPBE)", "signs": "differ, but only by RPBE's"}, "clean": {"rev-vdW-DF2": -4.16, "r²SCAN+rVV10": -4.81, "optB88-vdW": -3.95, "RPBE": -1.49}}, "rise_of_the_top_from_the_clean_face_eV": {"r²SCAN+rVV10": 2.97, "optB88-vdW": 2.92, "RPBE": 3.52, "signs": "agree"}, "entrance": "PET-MAD pressed the molecule through the layer onto the slab and lifted it off in several ways, and DFT relaxed only the highest point of the lowest one or two, with the height of its centre held and springs that keep its bonds from stretching far, which can raise it. A point whose layer then moved by over 0.8 Å is passed over, so the easiest way in may be lower. It lay 2.5 Å from the slab, and at -0.17 eV against the free molecule in rev-vdW-DF2. So no clear barrier over the gas was seen, but the potential may hide one further in. In rev-vdW-DF2 it takes 0.8 eV/Å to hold it there, so it's on a steep slope, and the top lies elsewhere. The layer moved by up to 0.3 Å in that relaxation, so a point further in may lie higher.", "rates": {"about": "By transition-state theory, at kT/h over the highest in free energy of the top and the two sides, with no tunnelling, diffusion or count of equivalent paths. Where two fragments meet, a constant is per site, and is to be multiplied by both coverages. The adsorbate's atoms vibrate harmonically on a rigid slab, with imaginary modes and those under 50 cm⁻¹ raised to that, which understates the entropy of what is loosely bound. They leave out the layer's own vibrations and the entropy of its arrangements. The products apart have no energy here, so no rise to them is counted.", "°C": [200, 300, 400], "forward": {"rev-vdW-DF2_zero_point_change_to_the_top_eV": -0.21, "rev-vdW-DF2_prefactor_over_the_top_at_300_°C_per_s": "2.4e+12", "log10_rate_constant_per_s": {"rev-vdW-DF2": [1.9, 3.7, 5.1], "r²SCAN+rVV10": [1.9, 3.8, 5.1], "optB88-vdW": [0.4, 2.5, 4.1], "RPBE": [-0.9, 1.5, 3.1], "range": [2.8, 2.3, 2.0], "range_without_RPBE": [1.5, 1.3, 1.0]}}, "from_the_gas": {"about": "Of an ideal gas that is trapped at every collision, and then either leaves or takes this step, on 15 sites a nm². It assumes a free way to where the path begins, which may be a ready hole in the layer, so the real chance may be orders of magnitude lower.", "collisions_per_site_and_s_at_10_Pa": [4600.0, 4200.0, 3800.0], "log10_chance_per_collision_if_the_way_in_is_free": {"rev-vdW-DF2": [0.0, 0.0, 0.0], "r²SCAN+rVV10": [0.0, 0.0, 0.0], "optB88-vdW": [0.0, 0.0, 0.0], "RPBE": [-26.9, -23.2, -20.6], "range": [26.9, 23.2, 20.6], "range_without_RPBE": [0.0, 0.0, 0.0]}}}, "in_rev-vdW-DF2": {"apart": {"Ir(CH2CHCHCH2)(Cp)*": "Ir to 3 Ir; C to 1 Ir (×2)"}, "along_the_path": {"before": {"eV_against_the_top_on_the_structures_mesh": -1.18, "parting_C18–H19_Å": 1.08, "bonded": "Ir to 3 Ir; C to 1 Ir (×2)"}, "top": {"eV_against_the_top_on_the_structures_mesh": 0.0, "parting_C18–H19_Å": 1.49, "bonded": "Ir to 3 Ir; C to 1 Ir (×3); H to 1 Ir"}, "after": {"eV_against_the_top_on_the_structures_mesh": -0.63, "parting_C18–H19_Å": 2.54, "bonded": "Ir to 3 Ir; C to 1 Ir (×3); H to 2 Ir"}}, "at_the_top": {"bonds_to_the_slab_Å": {"Ir1–Ir(s)": [2.61, 2.69, 2.79], "C2–Ir(s)": [2.15], "C9–Ir(s)": [2.15], "C18–Ir(s)": [2.17], "H19–Ir(s)": [1.76]}, "own_bonds_Å": {"Ir1–C5": 2.16, "C2–C5": 1.48, "Ir1–C7": 2.19, "C5–C7": 1.43, "C7–C9": 1.48, "Ir1–C12": 2.3, "Ir1–C14": 2.31, "C12–C14": 1.43, "Ir1–C16": 2.25, "C14–C16": 1.42, "Ir1–C18": 2.16, "C16–C18": 1.47, "Ir1–C20": 2.22, "C12–C20": 1.42, "C18–C20": 1.47}, "bader_charge_e": 0.46, "bader_charges_e": {"Ir1": 0.43, "C2": -0.08, "C5": -0.08, "C7": -0.08, "C9": -0.1, "C12": -0.06, "C14": -0.07, "C16": -0.05, "C18": -0.25, "C20": -0.05}, "work_function_eV": {"the_layer_alone": 6.82, "with_it": 5.28}, "wavenumbers_cm-1": "1010i 75 82 125 131 141 156 172 204 205 293 319 330 400 418 448 505 527 540 563 601 710 756 772 790 802 815 831 851 879 902 903 918 924 1024 1024 1036 1049 1053 1058 1070 1100 1146 1153 1164 1259 1328 1331 1382 1390 1391 1410 1413 2950 2970 3033 3040 3052 3061 3137 3146 3154 3165", "to_the_nearest_spectators_Å": ["H17–O(l) 2.31", "H10–O(l) 2.49", "H17–O(l) 2.63"], "structure_Å": "Ir1 0.00 0.00 1.82; C2 2.14 1.95 1.83; H3 3.18 1.78 1.52; H4 2.00 3.00 2.13; C5 1.64 0.99 2.83; H6 1.29 1.38 3.78; C7 1.95 -0.41 2.74; H8 1.80 -1.03 3.62; C9 2.81 -0.93 1.66; H10 3.64 -0.26 1.39; H11 3.19 -1.93 1.86; C12 -1.63 0.40 3.38; H13 -1.49 0.95 4.31; C14 -1.51 -1.02 3.23; H15 -1.26 -1.74 4.01; C16 -1.80 -1.35 1.87; H17 -1.84 -2.36 1.47; C18 -2.04 -0.11 1.13; H19 -3.05 0.33 0.13; C20 -1.97 0.96 2.13; H21 -2.17 2.01 1.94; Ir(s) -1.02 0.00 -0.78; Ir(s) 1.54 -0.93 -0.07; Ir(s) 0.97 1.76 0.04; Ir(s) -3.46 0.90 -1.49; O(l) -1.22 -4.20 0.22; O(l) 6.00 0.12 0.69; O(l) -4.25 -3.39 1.29"}}, "notes": ["In RPBE the reactant lies above the free molecule at this structure, so barriers and rates from that state mean little there."], "run_times": ["a search for a fragment's layers with the learned potential PET-MAD (158 atoms): 4,424 s on 16 vCPUs (AMD EPYC).", "anneals by molecular dynamics, and relaxations with a learned potential, and not DFT (134 atoms): 85 s on one shared H100.", "relaxations with a learned potential, and not DFT (134 atoms): 1 s on one shared H100.", "rev-vdW-DF2 relaxation of a slab in our DFT code, 4 runs (134 atoms): 183 to 268 s each on 16 vCPUs (AMD EPYC, Intel Xeon).", "rev-vdW-DF2 single point on a slab in our DFT code, with a search for lower electronic states, 4 runs (134 to 155 atoms): 111 to 935 s each on 16 vCPUs (AMD EPYC, Intel Xeon).", "a search for a fragment's poses with the learned potential PET-MAD (141 atoms): 1,799 s on 16 vCPUs (AMD EPYC).", "a search for a step's saddles with the learned potential PET-MAD, 3 runs (141 to 155 atoms): 761 to 3,980 s each on 16 vCPUs (AMD EPYC, Intel Xeon).", "a search for a fragment's poses among spectators with the learned potential PET-MAD (155 atoms): 1,572 s on 16 vCPUs (Intel Xeon).", "rev-vdW-DF2 search for a saddle and its ends in our DFT code, with the learned potential PET-MAD choosing the steps, 3 runs (155 atoms): 1,797 to 5,871 s each on 16 vCPUs (AMD EPYC, Intel Xeon).", "r²SCAN+rVV10 single point on a slab in our DFT code, with a search for lower electronic states, 2 runs (134 to 155 atoms): 791 to 823 s each on 16 vCPUs (Intel Xeon).", "optB88-vdW single point on a slab in our DFT code, with a search for lower electronic states, 2 runs (134 to 155 atoms): 92 to 332 s each on 16 vCPUs (AMD EPYC, Intel Xeon).", "RPBE single point on a slab in our DFT code, with a search for lower electronic states, 2 runs (134 to 155 atoms): 83 to 224 s each on 16 vCPUs (AMD EPYC, Intel Xeon).", "rev-vdW-DF2 force constants of an adsorbate by finite differences in our DFT code, 4 runs (155 atoms): 1,380 to 7,031 s each on 16 vCPUs (AMD EPYC, Intel Xeon)."]}